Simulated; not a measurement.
{"formula": "AgBO2", "space_group": "C2/m", "property": "band gap", "method": {"name": "HSE06, without phonons or spin–orbit coupling, but for the values that name the coupling", "program": "dft", "known_error": "In our tests on 80 compounds of Cu or Ag, HSE06 missed the measured gap by 0.35 eV on average, and was usually too narrow."}, "notes": ["HSE06's band edges were sought on its k-mesh, at points where the ground state's bands lie at or near their edges, and where its own levels pointed to a narrower gap. So a place that symmetry doesn't fix is usually taken from those bands, and is only rough.", "Coordinates of k are in the reciprocal axes of the conventional cell."], "caution": "The crystal's structure or ground state is in some doubt; see the notes after the results.", "values": {"band_gap_eV": 3.22, "gap_type": "indirect", "valence_top_at": "near k = (0.34, 0, 0.02)", "conduction_bottom_at": "Γ", "least_direct_gap_eV": 3.28, "least_direct_gap_at": "Γ", "band_gap_with_spin_orbit_eV": 3.21}, "structure": {"cell": {"a": 10.089, "b": 4.033, "c": 5.128, "beta": 109.94}, "sites": [["Ag", "4i", 0.1898, 0, 0.6272], ["B", "4g", 0, 0.2514, 0], ["O", "4i", 0.0215, 0, 0.2206], ["O", "4i", 0.3886, 0, 0.968]], "relaxed_in": "r²SCAN", "starting_structure": "a calculated one from the Alexandria database"}, "ground_state": {"method": "r²SCAN", "program": "dft", "energy_above_hull_meV_per_atom": 76, "band_gap_eV": 2.04, "magnetic_order": "none"}, "notes_on_the_results": {"notes": ["At their nearest, the two edges' k-points lie 0.24 Å⁻¹ apart.", "The gap with spin–orbit coupling is HSE06's, less the 0.01 eV that the coupling takes from the gap in r²SCAN on this structure.", "The remaining notes are on the crystal's structure and ground state.", "Another structure of this formula, one from the Materials Project in space group Pbcn, lies 76 meV per atom below the crystal."]}, "run_times": {"this_property": ["HSE06 single point with band energies (8 atoms, 100 k-points, bands at 2 k-points): 13 s on 16 vCPUs (AMD EPYC).", "r²SCAN+SOC single point with band energies (8 atoms, 100 k-points, with a search for the band edges over many further k-points): 16 s on 16 vCPUs (Intel Xeon).", "Together these used 7.7 vCPU-minutes.", "Of these, the runs added for a study of the band edges with spin–orbit coupling (methods run: r²SCAN+SOC) used 4.3 vCPU-minutes.", "A calculation may also rest on runs that weren't added for it."]}}